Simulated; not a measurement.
{"formula": "CaSe", "space_group": "Fm-3m", "property": "the elastic constants, and the bulk, shear and Young's moduli", "method": {"name": "small strains, starting from the crystal as relaxed in LAK", "program": "VASP 6.6.1", "run_in": "LAK", "as_run": ["VASP strained the relaxed crystal, in LAK."], "in_general": "The cell is strained slightly along each independent direction, its atoms are relaxed, and the elastic constants are read from the stresses, in the ground state's own method and magnetic order. The moduli are Hill's means for a dense polycrystal at 0 K. They say how a perfect crystal gives at first, and nothing of when it yields or breaks. Our DFT code, VASP or ABINIT gives the forces and stresses, and our own scripts fit the constants to them. Outside our DFT code they also relax the atoms, and they correct VASP's stress for its cutoff."}, "notes": ["VASP strained the relaxed crystal, in LAK."], "values": {"bulk_modulus_in_GPa": 53, "shear_modulus_in_GPa": 37, "Young's_modulus_in_GPa": 89}, "structure": {"cell": {"a": 5.975}, "sites": [["Ca", "4a", 0, 0, 0], ["Se", "4b", 0.5, 0.5, 0.5]], "relaxed_in": "LAK", "starting_structure": "a measured one from the Crystallography Open Database"}, "notes_on_the_results": {"notes": ["Elastic constants in GPa (atoms relaxed under strains of about 1%): C₁₁ = 115, C₁₂ = 21.9, C₄₄ = 31.0.", "A polycrystal, by Hill's mean: bulk modulus 53.0 GPa, shear modulus 36.5 GPa, Young's modulus 89.2 GPa, Poisson's ratio 0.22."]}, "run_times": {"this_calculation": ["The learned potential PET-OMat, finite-difference Hessian to precondition DFT's relaxation, 2 runs (2 atoms): 1 s each on 4 vCPUs (AMD EPYC).", "VASP, LAK relaxation in a fixed cell for the elastic constants, 2 runs (2 atoms, 7×7×7 k-mesh, 1 step): 27 s each on 4 vCPUs (AMD EPYC).", "Together these used 3.7 vCPU-minutes."]}}